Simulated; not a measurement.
{"formula": "ZrTa3C4", "space_group": "Pm-3m", "property": "electron–phonon coupling and superconductivity", "method": {"name": "Harmonic phonons and their coupling to the electrons by linear response in r²SCAN, without spin–orbit coupling, and then the isotropic Eliashberg equations, with an assumed μ* of 0.13, the conventional value (arXiv:cond-mat/9604124), which we take at the phonons' root mean square energy", "program": "dft", "known_error": "In our tests on 39 superconductors it gave 0.3 to 5.5 times the measured transition temperature, and typically 1.3 times, on 20 its λ was typically 1.5 times the value inferred from experiment, and a few metals that hardly superconduct, or don't, got transitions of up to 12 K."}, "notes": ["The mesh of phonons stands for a supercell 16 Å wide. The electrons' smearing of 0.4 eV, with which the phonons were calculated, can hide a weak charge-density wave. For the sums over the Fermi surface, the phonons and their coupling were interpolated onto a much denser mesh.", "Spin–orbit coupling is left out, which may matter with Ta.", "Our own script gets the gap at 0 K, which is Δ and not 2Δ, from the isotropic transition by Mitrović's fit, the coherence length from that gap, and the penetration depth from λ and the plasma energy, as means over directions for a crystal without defects."], "values": {"electron_phonon_coupling_lambda": 0.84, "lambda_by_the_element_that_moves": {"Zr": 0.06, "Ta": 0.57, "C": 0.2}, "three_lowest_branches_share_of_lambda_percent": 40, "most_strongly_coupled_share_of_the_zone_that_gives_half_of_lambda_percent": 35, "superconducting_temperature_K": 8.7, "superconducting_temperature_at_other_mu_star_K": {"0.10": 11, "0.16": 6.7}, "superconducting_temperature_anisotropic_K": 9.2, "superconducting_temperature_by_mcmillans_formula_K": 10, "superconducting_temperature_by_allen_and_dynes_formula_K": 11, "superconducting_gap_meV": 1.4, "gap_spread_percent": 39, "london_penetration_depth_nm": 37, "coherence_length_nm": 74, "sommerfeld_coefficient_with_phonon_enhancement_mJ_per_K2_per_mol_of_formula_units": 9.9, "states_of_both_spins_at_fermi_level_per_eV_per_atom": 0.29, "plasma_energy_eV": 7.3, "root_mean_square_fermi_speed_1e6_m_per_s": 0.91, "coupling_weighted_logarithmic_mean_phonon_energy_meV": 21, "coupling_weighted_root_mean_square_phonon_energy_meV": 38, "lambda_times_mean_square_phonon_energy_meV2": 1200, "phonon_energy_below_which_half_of_lambda_lies_meV": 16, "highest_phonon_energy_meV": 92}, "structure": {"cell": {"a": 4.517}, "sites": [["Zr", "1a", 0, 0, 0], ["Ta", "3c", 0, 0.5, 0.5], ["C", "1b", 0.5, 0.5, 0.5], ["C", "3d", 0.5, 0, 0]], "relaxed_in": "r²SCAN", "starting_structure": "a calculated one from the Alexandria database"}, "ground_state": {"method": "r²SCAN", "program": "dft", "energy_above_hull_meV_per_atom": 25, "magnetic_order": "none"}, "notes_on_the_results": {"notes": ["The anisotropic transition temperature is from equations that let the gap vary over the Fermi surface, and follow the density of states away from the Fermi level. At a quarter of that temperature, the middle 90% of the states at the Fermi level have gaps of 1.09 to 1.64 meV, a spread of 39% of their mean.", "With an eighth of the points on the mesh for the Fermi surface, λ comes out 2% lower, and the transition 0.4 K lower. The full mesh's density of states is within 3% of the converged one. There were 2 runs, in which the phonons' mesh, the k-points and the Fermi surface's mesh stood for supercells of the following widths. At 14, 27 and 81 Å, the softest phonons depended much on their interpolation, and λ was 0.84. The run at 16, 31 and 94 Å gave this result."]}, "run_times": {"this_property": ["r²SCAN single point, 2 runs (8 atoms): 2 s (5×5×5 k-mesh) and 7 s (11×11×11 k-mesh) on 4 vCPUs.", "r²SCAN relaxation (8 atoms, 500 k-points, 4 steps): 5 s on 4 vCPUs (Intel Xeon 6975P-C).", "r²SCAN DFPT electron–phonon coupling with its ground state, Boltzmann resistivity and Eliashberg equations, 2 runs (8 atoms): 8.1 min (6×6×6 k-mesh, 3×3×3 q-mesh, 18×18×18 fine k- and q-mesh) and 16 min (256 k-points, 32-point q-mesh, 6,912-point fine k- and q-mesh) on 16 vCPUs (Intel Xeon).", "Together these used 6.4 vCPU-hours."]}}